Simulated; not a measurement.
{"material": "amorphous Si₀.₈Y₀.₂O₁.₃₈N₀.₃₅ on GaN", "family": "amorphous insulators on GaN and silicon carbide", "design": {"channel": "GaN", "host": "Si", "guest": "Y", "share": 0.2, "nitrogen": 0.2}, "what": "one periodic stack of amorphous Si₀.₈Y₀.₂O₁.₃₈N₀.₃₅ and GaN(0001), with two interfaces", "formula": "Ga120Y9H18N137O69Si36", "method": "Quenched from the melt with the learned potential PET-MAD, and partly relaxed in r²SCAN with the channel's inner planes held. The barriers use this stack's line-up, HSE06 edges for the channel, and dielectric-dependent PBE0 edges for the vibrating glass. The channel is two mirrored halves, whose backs are capped with hydrogen and face each other across a gap.", "check_against_measurements": {"summary": "Barriers for holes were compared with 18 photoemission values from three groups, mostly of simple oxides on GaN. A change of insulator within one group's values was 0.63 eV off, against 1.03 eV for predicting no change, but among the metal oxides alone it was hardly better than predicting no change. Barriers for electrons failed the same check (1.6 eV off, no better than no change), and oxynitrides, the interface's own dipole and the other properties are unchecked.", "properties": {"barrier for holes": {"bar": "missed, with an error in a change of 0.63 eV, where 0.5 was allowed and predicting no change gives 1.03", "least_change_taken_as_resolved": "0.65 eV"}}, "failed": {"barrier for electrons": "an error in a change of 1.63 eV, against a bar of 0.50 and 1.60 for predicting no change"}}, "known_limit": "Against 12 measured cases on GaN and SiC, ten of this method's conduction edges were within about 0.8 eV, as often high as low. MgO's was about 3 eV too low, and that of an oxide of Al and Ti 1.5 eV too high. So a change in the barrier for electrons between insulators was no better than predicting none.", "caveats": ["By our own rule, a cell is partly crystallised if its cations' strongest Bragg peak is over half a perfect crystal's. Glassy ones have 0.15 to 0.4 of it, and some lie between.", "The hybrid's gaps of these glasses can miss those of real films by about 2 eV either way. Silica's is 9.9 eV against a measured 8.9 (Afanas'ev and Stesmans, 2000), and MgO's barriers on GaN are 2.3 eV for holes and 0.1 for electrons, against a measured 1.2 and 2.8 (Supardan and colleagues, 2019)."], "against_photoemission": "This very pair wasn't compared. In the check's SiO₂ on GaN, the barrier for holes is within 0.1 eV of the median of 2 series of measurements (whose values span 1.2 eV). Nitrogen moves the valence edge, and this design may miss by another amount.", "quench_ps": 13.8, "partly_crystallised": false, "strongest_bragg_peak_of_the_cations": 0.201, "barriers_ev": {"electrons": 2.721, "holes": 0.89}, "r2scan_gap_at_one_k_point_ev": 1.705, "largest_force_left_ev_angstrom": 0.148, "structure_from_learned_potential": {"lattice_angstrom": [[9.567, 5.524, 0.0], [-9.567, 5.524, 0.0], [0.0, 0.0, 47.491]], "sites_fractional": [["Ga", 0.9989, 0.5046, 0.5879], ["Ga", 0.1684, 0.8456, 0.5935], ["Ga", 0.9986, 0.0063, 0.5887], ["Ga", 0.1662, 0.34, 0.5923], ["Ga", 0.3275, 0.6684, 0.5886], ["Ga", 0.3323, 0.1737, 0.587], ["Ga", 0.499, 0.5024, 0.5892], ["Ga", 0.6627, 0.8355, 0.5907], ["Ga", 0.4975, 0.0062, 0.5901], ["Ga", 0.6634, 0.3405, 0.5941], ["Ga", 0.8393, 0.6679, 0.588], ["Ga", 0.8311, 0.1667, 0.593], ["N", 0.1617, 0.6764, 0.5769], ["N", 0.3331, 0.005, 0.5762], ["N", 0.161, 0.1747, 0.5761], ["N", 0.3304, 0.5016, 0.5769], ["N", 0.4966, 0.8361, 0.5776], ["N", 0.5023, 0.3374, 0.5763], ["N", 0.6705, 0.6713, 0.5776], ["N", 0.8299, 0.0018, 0.5771], ["N", 0.6678, 0.174, 0.5793], ["N", 0.8311, 0.4986, 0.5763], ["N", 0.0021, 0.8405, 0.5771], ["N", 0.9979, 0.3353, 0.5783], ["Ga", 0.1658, 0.6689, 0.5359], ["Ga", 0.333, 0.9997, 0.5357], ["Ga", 0.1656, 0.1681, 0.5354], ["Ga", 0.3324, 0.4991, 0.5359], ["Ga", 0.4999, 0.834, 0.5361], ["Ga", 0.5016, 0.334, 0.5358], ["Ga", 0.6673, 0.6676, 0.5361], ["Ga", 0.8328, 0.0004, 0.5361], ["Ga", 0.6674, 0.1686, 0.5373], ["Ga", 0.8321, 0.4986, 0.5355], ["Ga", 0.0016, 0.8346, 0.536], ["Ga", 0.9997, 0.3325, 0.5365], ["N", 0.0, 0.5, 0.5226], ["N", 0.1667, 0.8333, 0.5226], ["N", 0.0, 0.0, 0.5226], ["N", 0.1667, 0.3333, 0.5226], ["N", 0.3333, 0.6667, 0.5226], ["N", 0.3333, 0.1667, 0.5226], ["N", 0.5, 0.5, 0.5226], ["N", 0.6667, 0.8333, 0.5226], ["N", 0.5, 0.0, 0.5226], ["N", 0.6667, 0.3333, 0.5226], ["N", 0.8333, 0.6667, 0.5226], ["N", 0.8333, 0.1667, 0.5226], ["Ga", 0.0, 0.5, 0.4814], ["Ga", 0.1667, 0.8333, 0.4814], ["Ga", 0.0, 0.0, 0.4814], ["Ga", 0.1667, 0.3333, 0.4814], ["Ga", 0.3333, 0.6667, 0.4814], ["Ga", 0.3333, 0.1667, 0.4814], ["Ga", 0.5, 0.5, 0.4814], ["Ga", 0.6667, 0.8333, 0.4814], ["Ga", 0.5, 0.0, 0.4814], ["Ga", 0.6667, 0.3333, 0.4814], ["Ga", 0.8333, 0.6667, 0.4814], ["Ga", 0.8333, 0.1667, 0.4814], ["N", 0.1667, 0.6667, 0.4679], ["N", 0.3333, 1.0, 0.4679], ["N", 0.1667, 0.1667, 0.4679], ["N", 0.3333, 0.5, 0.4679], ["N", 0.5, 0.8333, 0.4679], ["N", 0.5, 0.3333, 0.4679], ["N", 0.6667, 0.6667, 0.4679], ["N", 0.8333, 1.0, 0.4679], ["N", 0.6667, 0.1667, 0.4679], ["N", 0.8333, 0.5, 0.4679], ["N", 0.0, 0.8333, 0.4679], ["N", 1.0, 0.3333, 0.4679], ["Ga", 0.1667, 0.6667, 0.4267], ["Ga", 0.3333, 1.0, 0.4267], ["Ga", 0.1667, 0.1667, 0.4267], ["Ga", 0.3333, 0.5, 0.4267], ["Ga", 0.5, 0.8333, 0.4267], ["Ga", 0.5, 0.3333, 0.4267], ["Ga", 0.6667, 0.6667, 0.4267], ["Ga", 0.8333, 1.0, 0.4267], ["Ga", 0.6667, 0.1667, 0.4267], ["Ga", 0.8333, 0.5, 0.4267], ["Ga", 0.0, 0.8333, 0.4267], ["Ga", 1.0, 0.3333, 0.4267], ["N", 0.0, 0.5, 0.4133], ["N", 0.1667, 0.8333, 0.4133], ["N", 0.0, 0.0, 0.4133], ["N", 0.1667, 0.3333, 0.4133], ["N", 0.3333, 0.6667, 0.4133], ["N", 0.3333, 0.1667, 0.4133], ["N", 0.5, 0.5, 0.4133], ["N", 0.6667, 0.8333, 0.4133], ["N", 0.5, 0.0, 0.4133], ["N", 0.6667, 0.3333, 0.4133], ["N", 0.8333, 0.6667, 0.4133], ["N", 0.8333, 0.1667, 0.4133], ["Ga", 0.0, 0.5, 0.3721], ["Ga", 0.1667, 0.8333, 0.3721], ["Ga", 0.0, 0.0, 0.3721], ["Ga", 0.1667, 0.3333, 0.3721], ["Ga", 0.3333, 0.6667, 0.3721], ["Ga", 0.3333, 0.1667, 0.3721], ["Ga", 0.5, 0.5, 0.3721], ["Ga", 0.6667, 0.8333, 0.3721], ["Ga", 0.5, 0.0, 0.3721], ["Ga", 0.6667, 0.3333, 0.3721], ["Ga", 0.8333, 0.6667, 0.3721], ["Ga", 0.8333, 0.1667, 0.3721], ["N", 0.1667, 0.6667, 0.3586], ["N", 0.3333, 1.0, 0.3586], ["N", 0.1667, 0.1667, 0.3586], ["N", 0.3333, 0.5, 0.3586], ["N", 0.5, 0.8333, 0.3586], ["N", 0.5, 0.3333, 0.3586], ["N", 0.6667, 0.6667, 0.3586], ["N", 0.8333, 1.0, 0.3586], ["N", 0.6667, 0.1667, 0.3586], ["N", 0.8333, 0.5, 0.3586], ["N", 0.0, 0.8333, 0.3586], ["N", 1.0, 0.3333, 0.3586], ["H", 0.3333, 1.0, 0.3371], ["H", 0.1667, 0.1667, 0.3371], ["H", 0.3333, 0.5, 0.3371], ["H", 0.5, 0.8333, 0.3371], ["H", 0.6667, 0.6667, 0.3371], ["H", 0.6667, 0.1667, 0.3371], ["H", 0.8333, 0.5, 0.3371], ["H", 0.0, 0.8333, 0.3371], ["H", 1.0, 0.3333, 0.3371], ["Ga", 0.9993, 0.4997, 0.9998], ["Ga", 0.1706, 0.8369, 0.999], ["Ga", 0.9955, 0.9919, 0.9973], ["Ga", 0.164, 0.3312, 0.0047], ["Ga", 0.3321, 0.6609, 0.9973], ["Ga", 0.3322, 0.1679, 0.0025], ["Ga", 0.5052, 0.5089, 0.9992], ["Ga", 0.6703, 0.8304, 0.997], ["Ga", 0.5102, 0.0007, 0.0001], ["Ga", 0.6695, 0.3309, 0.9981], ["Ga", 0.8318, 0.6573, 0.0003], ["Ga", 0.8306, 0.1663, 0.0067], ["N", 0.1699, 0.6688, 0.0118], ["N", 0.3417, 0.0042, 0.0128], ["N", 0.1622, 0.1584, 0.0139], ["N", 0.3338, 0.4986, 0.0141], ["N", 0.5011, 0.8277, 0.0116], ["N", 0.5011, 0.3358, 0.011], ["N", 0.6717, 0.6693, 0.014], ["N", 0.835, 0.9998, 0.0126], ["N", 0.6665, 0.1688, 0.0159], ["N", 0.8317, 0.4931, 0.0151], ["N", 0.9999, 0.8293, 0.0128], ["N", 0.9975, 0.3339, 0.0152], ["Ga", 0.1676, 0.6671, 0.0537], ["Ga", 0.3346, 0.9999, 0.0545], ["Ga", 0.1653, 0.1641, 0.0552], ["Ga", 0.335, 0.5016, 0.0548], ["Ga", 0.5004, 0.8317, 0.0534], ["Ga", 0.5016, 0.335, 0.0539], ["Ga", 0.6679, 0.6675, 0.0544], ["Ga", 0.8335, 0.9978, 0.0546], ["Ga", 0.6655, 0.1676, 0.0561], ["Ga", 0.833, 0.499, 0.0549], ["Ga", 0.9997, 0.8322, 0.054], ["Ga", 0.9998, 0.335, 0.0561], ["N", 0.0, 0.5, 0.0682], ["N", 0.1667, 0.8333, 0.0682], ["N", 0.0, 0.0, 0.0682], ["N", 0.1667, 0.3333, 0.0682], ["N", 0.3333, 0.6667, 0.0682], ["N", 0.3333, 0.1667, 0.0682], ["N", 0.5, 0.5, 0.0682], ["N", 0.6667, 0.8333, 0.0682], ["N", 0.5, 0.0, 0.0682], ["N", 0.6667, 0.3333, 0.0682], ["N", 0.8333, 0.6667, 0.0682], ["N", 0.8333, 0.1667, 0.0682], ["Ga", 0.0, 0.5, 0.1094], ["Ga", 0.1667, 0.8333, 0.1094], ["Ga", 0.0, 0.0, 0.1094], ["Ga", 0.1667, 0.3333, 0.1094], ["Ga", 0.3333, 0.6667, 0.1094], ["Ga", 0.3333, 0.1667, 0.1094], ["Ga", 0.5, 0.5, 0.1094], ["Ga", 0.6667, 0.8333, 0.1094], ["Ga", 0.5, 0.0, 0.1094], ["Ga", 0.6667, 0.3333, 0.1094], ["Ga", 0.8333, 0.6667, 0.1094], ["Ga", 0.8333, 0.1667, 0.1094], ["N", 0.1667, 0.6667, 0.1229], ["N", 0.3333, 1.0, 0.1229], ["N", 0.1667, 0.1667, 0.1229], ["N", 0.3333, 0.5, 0.1229], ["N", 0.5, 0.8333, 0.1229], ["N", 0.5, 0.3333, 0.1229], ["N", 0.6667, 0.6667, 0.1229], ["N", 0.8333, 1.0, 0.1229], ["N", 0.6667, 0.1667, 0.1229], ["N", 0.8333, 0.5, 0.1229], ["N", 0.0, 0.8333, 0.1229], ["N", 1.0, 0.3333, 0.1229], ["Ga", 0.1667, 0.6667, 0.1641], ["Ga", 0.3333, 1.0, 0.1641], ["Ga", 0.1667, 0.1667, 0.1641], ["Ga", 0.3333, 0.5, 0.1641], ["Ga", 0.5, 0.8333, 0.1641], ["Ga", 0.5, 0.3333, 0.1641], ["Ga", 0.6667, 0.6667, 0.1641], ["Ga", 0.8333, 1.0, 0.1641], ["Ga", 0.6667, 0.1667, 0.1641], ["Ga", 0.8333, 0.5, 0.1641], ["Ga", 0.0, 0.8333, 0.1641], ["Ga", 1.0, 0.3333, 0.1641], ["N", 0.0, 0.5, 0.1775], ["N", 0.1667, 0.8333, 0.1775], ["N", 0.0, 0.0, 0.1775], ["N", 0.1667, 0.3333, 0.1775], ["N", 0.3333, 0.6667, 0.1775], ["N", 0.3333, 0.1667, 0.1775], ["N", 0.5, 0.5, 0.1775], ["N", 0.6667, 0.8333, 0.1775], ["N", 0.5, 0.0, 0.1775], ["N", 0.6667, 0.3333, 0.1775], ["N", 0.8333, 0.6667, 0.1775], ["N", 0.8333, 0.1667, 0.1775], ["Ga", 0.0, 0.5, 0.2188], ["Ga", 0.1667, 0.8333, 0.2188], ["Ga", 0.0, 0.0, 0.2188], ["Ga", 0.1667, 0.3333, 0.2188], ["Ga", 0.3333, 0.6667, 0.2188], ["Ga", 0.3333, 0.1667, 0.2188], ["Ga", 0.5, 0.5, 0.2188], ["Ga", 0.6667, 0.8333, 0.2188], ["Ga", 0.5, 0.0, 0.2188], ["Ga", 0.6667, 0.3333, 0.2188], ["Ga", 0.8333, 0.6667, 0.2188], ["Ga", 0.8333, 0.1667, 0.2188], ["N", 0.1667, 0.6667, 0.2322], ["N", 0.3333, 1.0, 0.2322], ["N", 0.1667, 0.1667, 0.2322], ["N", 0.3333, 0.5, 0.2322], ["N", 0.5, 0.8333, 0.2322], ["N", 0.5, 0.3333, 0.2322], ["N", 0.6667, 0.6667, 0.2322], ["N", 0.8333, 1.0, 0.2322], ["N", 0.6667, 0.1667, 0.2322], ["N", 0.8333, 0.5, 0.2322], ["N", 0.0, 0.8333, 0.2322], ["N", 1.0, 0.3333, 0.2322], ["H", 0.3333, 1.0, 0.2537], ["H", 0.1667, 0.1667, 0.2537], ["H", 0.3333, 0.5, 0.2537], ["H", 0.5, 0.8333, 0.2537], ["H", 0.6667, 0.6667, 0.2537], ["H", 0.6667, 0.1667, 0.2537], ["H", 0.8333, 0.5, 0.2537], ["H", 0.0, 0.8333, 0.2537], ["H", 1.0, 0.3333, 0.2537], ["N", 0.1094, 0.6278, 0.7839], ["O", 0.2994, 0.1882, 0.6237], ["Si", 0.4565, 0.9071, 0.7278], ["O", 0.0166, 0.0546, 0.8108], ["Si", 0.1561, 0.994, 0.9464], ["Si", 0.6591, 0.1585, 0.9437], ["O", 0.8167, 0.1933, 0.932], ["O", 0.3305, 0.2369, 0.7158], ["O", 0.9932, 0.589, 0.7333], ["O", 0.8297, 0.1359, 0.631], ["Si", 0.1464, 0.5134, 0.6421], ["Si", 0.2491, 0.0803, 0.8831], ["N", 0.3672, 0.0653, 0.6754], ["Si", 0.205, 0.2752, 0.9444], ["Y", 0.9881, 0.1731, 0.6624], ["O", 0.1592, 0.9532, 0.8602], ["Si", 0.9728, 0.5018, 0.7633], ["Y", 0.3524, 0.6963, 0.8732], ["N", 0.8052, 0.0186, 0.7833], ["Si", 0.8079, 0.6167, 0.8995], ["O", 0.7408, 0.8582, 0.7337], ["Y", 0.8143, 0.7975, 0.6486], ["Si", 0.2544, 0.7168, 0.688], ["N", 0.2328, 0.2193, 0.8732], ["Y", 0.2315, 0.1111, 0.8171], ["Y", 0.0319, 0.1622, 0.7642], ["O", 0.5273, 0.2962, 0.7552], ["N", 0.5762, 0.0002, 0.7032], ["O", 0.1618, 0.7109, 0.8746], ["Si", 0.9039, 0.1458, 0.913], ["Si", 0.1826, 0.0531, 0.6402], ["O", 0.1282, 0.3122, 0.9674], ["O", 0.291, 0.5291, 0.7959], ["O", 0.1757, 0.1322, 0.6704], ["O", 0.698, 0.5116, 0.7236], ["O", 0.4153, 0.131, 0.8783], ["O", 0.9971, 0.0494, 0.7256], ["Y", 0.7597, 0.2181, 0.7921], ["Si", 0.8164, 0.179, 0.8556], ["O", 0.5527, 0.0715, 0.8123], ["O", 0.8918, 0.6682, 0.6268], ["O", 0.2684, 0.6335, 0.6248], ["Si", 0.8444, 0.9711, 0.8143], ["O", 0.9863, 0.4952, 0.6318], ["Si", 0.8745, 0.9062, 0.7125], ["O", 0.6028, 0.0337, 0.9663], ["O", 0.3692, 0.9786, 0.7414], ["O", 0.3179, 0.8017, 0.8218], ["N", 0.8991, 0.7623, 0.7053], ["O", 0.6655, 0.8393, 0.6295], ["N", 0.7969, 0.4126, 0.7684], ["O", 0.5473, 0.0883, 0.9176], ["O", 0.5532, 0.8321, 0.8165], ["O", 0.5415, 0.8932, 0.7553], ["O", 0.7652, 0.8052, 0.8225], ["Si", 0.8421, 0.8732, 0.9384], ["Si", 0.2406, 0.9778, 0.7579], ["Si", 0.0692, 0.7764, 0.8606], ["N", 0.9493, 0.2275, 0.8802], ["Y", 0.6426, 0.9876, 0.6581], ["O", 0.6922, 0.1778, 0.874], ["Si", 0.7182, 0.1535, 0.711], ["O", 0.52, 0.5645, 0.9626], ["Si", 0.0335, 0.7405, 0.7194], ["O", 0.3601, 0.8214, 0.6641], ["O", 0.8517, 0.3042, 0.834], ["O", 0.8003, 0.0439, 0.8396], ["O", 0.2607, 0.1678, 0.9553], ["O", 0.0987, 0.8608, 0.7431], ["O", 0.6925, 0.2812, 0.7176], ["Si", 0.4148, 0.58, 0.9415], ["O", 0.332, 0.4078, 0.9291], ["O", 0.4906, 0.0111, 0.6295], ["Si", 0.1286, 0.2833, 0.8827], ["N", 0.684, 0.402, 0.6327], ["N", 0.6708, 0.5994, 0.6697], ["O", 0.8443, 0.9822, 0.9136], ["O", 0.0181, 0.0102, 0.6295], ["Si", 0.4842, 0.9236, 0.8282], ["O", 0.7798, 0.1249, 0.7411], ["Si", 0.8508, 0.5186, 0.6434], ["N", 0.0155, 0.3695, 0.776], ["Si", 0.3908, 0.463, 0.7926], ["O", 0.3253, 0.6339, 0.9588], ["N", 0.2443, 0.1294, 0.7665], ["O", 0.3461, 0.7475, 0.7164], ["Y", 0.9811, 0.4874, 0.8677], ["N", 0.479, 0.9273, 0.8646], ["O", 0.4538, 0.646, 0.9099], ["Si", 0.5288, 0.0733, 0.8835], ["O", 0.9771, 0.4885, 0.9618], ["O", 0.0597, 0.7551, 0.8265], ["O", 0.7188, 0.8411, 0.9599], ["O", 0.3652, 0.4052, 0.7599], ["O", 0.5045, 0.634, 0.8517], ["O", 0.5476, 0.5926, 0.7989], ["Si", 0.7714, 0.5929, 0.6949], ["N", 0.1983, 0.9085, 0.6322], ["Si", 0.7095, 0.959, 0.7537], ["Si", 0.5923, 0.7122, 0.8232], ["O", 0.1383, 0.7617, 0.6938], ["O", 0.6447, 0.5161, 0.8929], ["O", 0.4544, 0.3413, 0.6702], ["O", 0.8557, 0.5101, 0.9159], ["Y", 0.4454, 0.4625, 0.8827], ["O", 0.8067, 0.5955, 0.9641], ["O", 0.0833, 0.2202, 0.9182], ["O", 0.1297, 0.3617, 0.6337], ["O", 0.2111, 0.4504, 0.8805], ["Si", 0.3429, 0.194, 0.6837], ["N", 0.9971, 0.9644, 0.957], ["O", 0.837, 0.9472, 0.681], ["O", 0.8661, 0.5346, 0.6775], ["O", 0.8353, 0.7505, 0.9187], ["N", 0.91, 0.6616, 0.871], ["O", 0.8261, 0.1892, 0.6852], ["Si", 0.8341, 0.4776, 0.9501], ["O", 0.3466, 0.3324, 0.8136], ["O", 0.4937, 0.5013, 0.6267], ["N", 0.6913, 0.3135, 0.9584], ["O", 0.1753, 0.5551, 0.6755], ["O", 0.2304, 0.9231, 0.7906], ["O", 0.1111, 0.5051, 0.8329], ["Si", 0.3715, 0.2686, 0.7486], ["Si", 0.3503, 0.9555, 0.6507], ["Si", 0.1324, 0.4973, 0.7995], ["O", 0.1836, 0.0035, 0.9128], ["Si", 0.5699, 0.455, 0.6495], ["O", 0.2071, 0.9, 0.962], ["Si", 0.177, 0.7685, 0.8048], ["Si", 0.6842, 0.3811, 0.7419]]}, "structure_after_r2scan": {"lattice_angstrom": [[9.567, 5.524, 0.0], [-9.567, 5.524, 0.0], [0.0, 0.0, 47.491]], "sites_fractional": [["Ga", 0.9991, 0.5032, 0.5883], ["Ga", 0.1677, 0.8428, 0.5925], ["Ga", 0.0025, 0.0057, 0.5909], ["Ga", 0.1667, 0.3388, 0.5926], ["Ga", 0.3282, 0.6677, 0.589], ["Ga", 0.3319, 0.1717, 0.5876], ["Ga", 0.4989, 0.5003, 0.59], ["Ga", 0.6643, 0.8344, 0.5914], ["Ga", 0.4975, 0.0054, 0.5905], ["Ga", 0.6642, 0.34, 0.5942], ["Ga", 0.8392, 0.6669, 0.5882], ["Ga", 0.8312, 0.1647, 0.593], ["N", 0.1621, 0.6733, 0.5767], ["N", 0.3344, 0.0046, 0.5759], ["N", 0.1611, 0.1734, 0.5764], ["N", 0.3314, 0.5011, 0.5773], ["N", 0.4979, 0.8357, 0.578], ["N", 0.5025, 0.3363, 0.5765], ["N", 0.6699, 0.6694, 0.5778], ["N", 0.8329, 0.0004, 0.5777], ["N", 0.6678, 0.1727, 0.5793], ["N", 0.832, 0.4979, 0.5764], ["N", 0.0015, 0.8395, 0.5771], ["N", 0.9984, 0.3345, 0.5784], ["Ga", 0.1658, 0.6684, 0.5359], ["Ga", 0.3335, 1.0, 0.5357], ["Ga", 0.1652, 0.1677, 0.5358], ["Ga", 0.3325, 0.499, 0.5362], ["Ga", 0.5001, 0.8341, 0.5364], ["Ga", 0.5015, 0.3338, 0.536], ["Ga", 0.6672, 0.6674, 0.5364], ["Ga", 0.8337, 0.0002, 0.5367], ["Ga", 0.6672, 0.1684, 0.5374], ["Ga", 0.8323, 0.4987, 0.5357], ["Ga", 0.0013, 0.835, 0.5362], ["Ga", 0.9998, 0.3324, 0.5367], ["N", 0.0, 0.5, 0.5226], ["N", 0.1667, 0.8333, 0.5226], ["N", 0.0, 0.0, 0.5226], ["N", 0.1667, 0.3333, 0.5226], ["N", 0.3333, 0.6667, 0.5226], ["N", 0.3333, 0.1667, 0.5226], ["N", 0.5, 0.5, 0.5226], ["N", 0.6667, 0.8333, 0.5226], ["N", 0.5, 0.0, 0.5226], ["N", 0.6667, 0.3333, 0.5226], ["N", 0.8333, 0.6667, 0.5226], ["N", 0.8333, 0.1667, 0.5226], ["Ga", 0.0, 0.5, 0.4814], ["Ga", 0.1667, 0.8333, 0.4814], ["Ga", 0.0, 0.0, 0.4814], ["Ga", 0.1667, 0.3333, 0.4814], ["Ga", 0.3333, 0.6667, 0.4814], ["Ga", 0.3333, 0.1667, 0.4814], ["Ga", 0.5, 0.5, 0.4814], ["Ga", 0.6667, 0.8333, 0.4814], ["Ga", 0.5, 0.0, 0.4814], ["Ga", 0.6667, 0.3333, 0.4814], ["Ga", 0.8333, 0.6667, 0.4814], ["Ga", 0.8333, 0.1667, 0.4814], ["N", 0.1667, 0.6667, 0.4679], ["N", 0.3333, 1.0, 0.4679], ["N", 0.1667, 0.1667, 0.4679], ["N", 0.3333, 0.5, 0.4679], ["N", 0.5, 0.8333, 0.4679], ["N", 0.5, 0.3333, 0.4679], ["N", 0.6667, 0.6667, 0.4679], ["N", 0.8333, 1.0, 0.4679], ["N", 0.6667, 0.1667, 0.4679], ["N", 0.8333, 0.5, 0.4679], ["N", 0.0, 0.8333, 0.4679], ["N", 1.0, 0.3333, 0.4679], ["Ga", 0.1667, 0.6667, 0.4267], ["Ga", 0.3333, 1.0, 0.4267], ["Ga", 0.1667, 0.1667, 0.4267], ["Ga", 0.3333, 0.5, 0.4267], ["Ga", 0.5, 0.8333, 0.4267], ["Ga", 0.5, 0.3333, 0.4267], ["Ga", 0.6667, 0.6667, 0.4267], ["Ga", 0.8333, 1.0, 0.4267], ["Ga", 0.6667, 0.1667, 0.4267], ["Ga", 0.8333, 0.5, 0.4267], ["Ga", 0.0, 0.8333, 0.4267], ["Ga", 1.0, 0.3333, 0.4267], ["N", 0.0, 0.5, 0.4133], ["N", 0.1667, 0.8333, 0.4133], ["N", 0.0, 0.0, 0.4133], ["N", 0.1667, 0.3333, 0.4133], ["N", 0.3333, 0.6667, 0.4133], ["N", 0.3333, 0.1667, 0.4133], ["N", 0.5, 0.5, 0.4133], ["N", 0.6667, 0.8333, 0.4133], ["N", 0.5, 0.0, 0.4133], ["N", 0.6667, 0.3333, 0.4133], ["N", 0.8333, 0.6667, 0.4133], ["N", 0.8333, 0.1667, 0.4133], ["Ga", 0.0, 0.5, 0.3721], ["Ga", 0.1667, 0.8333, 0.3721], ["Ga", 0.0, 0.0, 0.3721], ["Ga", 0.1667, 0.3333, 0.3721], ["Ga", 0.3333, 0.6667, 0.3721], ["Ga", 0.3333, 0.1667, 0.3721], ["Ga", 0.5, 0.5, 0.3721], ["Ga", 0.6667, 0.8333, 0.3721], ["Ga", 0.5, 0.0, 0.3721], ["Ga", 0.6667, 0.3333, 0.3721], ["Ga", 0.8333, 0.6667, 0.3721], ["Ga", 0.8333, 0.1667, 0.3721], ["N", 0.1667, 0.6667, 0.3586], ["N", 0.3333, 1.0, 0.3586], ["N", 0.1667, 0.1667, 0.3586], ["N", 0.3333, 0.5, 0.3586], ["N", 0.5, 0.8333, 0.3586], ["N", 0.5, 0.3333, 0.3586], ["N", 0.6667, 0.6667, 0.3586], ["N", 0.8333, 1.0, 0.3586], ["N", 0.6667, 0.1667, 0.3586], ["N", 0.8333, 0.5, 0.3586], ["N", 0.0, 0.8333, 0.3586], ["N", 1.0, 0.3333, 0.3586], ["H", 0.3333, 1.0, 0.3371], ["H", 0.1667, 0.1667, 0.3371], ["H", 0.3333, 0.5, 0.3371], ["H", 0.5, 0.8333, 0.3371], ["H", 0.6667, 0.6667, 0.3371], ["H", 0.6667, 0.1667, 0.3371], ["H", 0.8333, 0.5, 0.3371], ["H", 0.0, 0.8333, 0.3371], ["H", 1.0, 0.3333, 0.3371], ["Ga", 0.9993, 0.4978, 0.0001], ["Ga", 0.1694, 0.8339, 0.999], ["Ga", 0.9947, 0.9894, 0.9972], ["Ga", 0.1638, 0.329, 0.0046], ["Ga", 0.3328, 0.6582, 0.9972], ["Ga", 0.3311, 0.1653, 0.002], ["Ga", 0.5048, 0.5052, 0.9993], ["Ga", 0.6697, 0.8283, 0.997], ["Ga", 0.5091, 0.9983, 0.0002], ["Ga", 0.6691, 0.3282, 0.9983], ["Ga", 0.8312, 0.655, 0.0003], ["Ga", 0.8309, 0.1652, 0.006], ["N", 0.1706, 0.667, 0.0118], ["N", 0.3406, 0.0019, 0.0127], ["N", 0.1617, 0.1561, 0.0139], ["N", 0.3338, 0.4962, 0.0142], ["N", 0.501, 0.8258, 0.0117], ["N", 0.5007, 0.3327, 0.0113], ["N", 0.6709, 0.667, 0.0139], ["N", 0.8343, 0.998, 0.0124], ["N", 0.6664, 0.1662, 0.0159], ["N", 0.8314, 0.491, 0.0152], ["N", 0.9994, 0.8273, 0.0129], ["N", 0.9978, 0.3322, 0.0153], ["Ga", 0.1678, 0.667, 0.0536], ["Ga", 0.3345, 0.9998, 0.0544], ["Ga", 0.1652, 0.164, 0.055], ["Ga", 0.3348, 0.5012, 0.0548], ["Ga", 0.5003, 0.8314, 0.0534], ["Ga", 0.5012, 0.3344, 0.0539], ["Ga", 0.6678, 0.6672, 0.0543], ["Ga", 0.8334, 0.9978, 0.0545], ["Ga", 0.6657, 0.1675, 0.056], ["Ga", 0.8329, 0.4988, 0.055], ["Ga", 0.9995, 0.8319, 0.0539], ["Ga", 0.9996, 0.3346, 0.056], ["N", 0.0, 0.5, 0.0682], ["N", 0.1667, 0.8333, 0.0682], ["N", 0.0, 0.0, 0.0682], ["N", 0.1667, 0.3333, 0.0682], ["N", 0.3333, 0.6667, 0.0682], ["N", 0.3333, 0.1667, 0.0682], ["N", 0.5, 0.5, 0.0682], ["N", 0.6667, 0.8333, 0.0682], ["N", 0.5, 0.0, 0.0682], ["N", 0.6667, 0.3333, 0.0682], ["N", 0.8333, 0.6667, 0.0682], ["N", 0.8333, 0.1667, 0.0682], ["Ga", 0.0, 0.5, 0.1094], ["Ga", 0.1667, 0.8333, 0.1094], ["Ga", 0.0, 0.0, 0.1094], ["Ga", 0.1667, 0.3333, 0.1094], ["Ga", 0.3333, 0.6667, 0.1094], ["Ga", 0.3333, 0.1667, 0.1094], ["Ga", 0.5, 0.5, 0.1094], ["Ga", 0.6667, 0.8333, 0.1094], ["Ga", 0.5, 0.0, 0.1094], ["Ga", 0.6667, 0.3333, 0.1094], ["Ga", 0.8333, 0.6667, 0.1094], ["Ga", 0.8333, 0.1667, 0.1094], ["N", 0.1667, 0.6667, 0.1229], ["N", 0.3333, 1.0, 0.1229], ["N", 0.1667, 0.1667, 0.1229], ["N", 0.3333, 0.5, 0.1229], ["N", 0.5, 0.8333, 0.1229], ["N", 0.5, 0.3333, 0.1229], ["N", 0.6667, 0.6667, 0.1229], ["N", 0.8333, 1.0, 0.1229], ["N", 0.6667, 0.1667, 0.1229], ["N", 0.8333, 0.5, 0.1229], ["N", 0.0, 0.8333, 0.1229], ["N", 1.0, 0.3333, 0.1229], ["Ga", 0.1667, 0.6667, 0.1641], ["Ga", 0.3333, 1.0, 0.1641], ["Ga", 0.1667, 0.1667, 0.1641], ["Ga", 0.3333, 0.5, 0.1641], ["Ga", 0.5, 0.8333, 0.1641], ["Ga", 0.5, 0.3333, 0.1641], ["Ga", 0.6667, 0.6667, 0.1641], ["Ga", 0.8333, 1.0, 0.1641], ["Ga", 0.6667, 0.1667, 0.1641], ["Ga", 0.8333, 0.5, 0.1641], ["Ga", 0.0, 0.8333, 0.1641], ["Ga", 1.0, 0.3333, 0.1641], ["N", 0.0, 0.5, 0.1775], ["N", 0.1667, 0.8333, 0.1775], ["N", 0.0, 0.0, 0.1775], ["N", 0.1667, 0.3333, 0.1775], ["N", 0.3333, 0.6667, 0.1775], ["N", 0.3333, 0.1667, 0.1775], ["N", 0.5, 0.5, 0.1775], ["N", 0.6667, 0.8333, 0.1775], ["N", 0.5, 0.0, 0.1775], ["N", 0.6667, 0.3333, 0.1775], ["N", 0.8333, 0.6667, 0.1775], ["N", 0.8333, 0.1667, 0.1775], ["Ga", 0.0, 0.5, 0.2188], ["Ga", 0.1667, 0.8333, 0.2188], ["Ga", 0.0, 0.0, 0.2188], ["Ga", 0.1667, 0.3333, 0.2188], ["Ga", 0.3333, 0.6667, 0.2188], ["Ga", 0.3333, 0.1667, 0.2188], ["Ga", 0.5, 0.5, 0.2188], ["Ga", 0.6667, 0.8333, 0.2188], ["Ga", 0.5, 0.0, 0.2188], ["Ga", 0.6667, 0.3333, 0.2188], ["Ga", 0.8333, 0.6667, 0.2188], ["Ga", 0.8333, 0.1667, 0.2188], ["N", 0.1667, 0.6667, 0.2322], ["N", 0.3333, 1.0, 0.2322], ["N", 0.1667, 0.1667, 0.2322], ["N", 0.3333, 0.5, 0.2322], ["N", 0.5, 0.8333, 0.2322], ["N", 0.5, 0.3333, 0.2322], ["N", 0.6667, 0.6667, 0.2322], ["N", 0.8333, 1.0, 0.2322], ["N", 0.6667, 0.1667, 0.2322], ["N", 0.8333, 0.5, 0.2322], ["N", 0.0, 0.8333, 0.2322], ["N", 1.0, 0.3333, 0.2322], ["H", 0.3333, 1.0, 0.2537], ["H", 0.1667, 0.1667, 0.2537], ["H", 0.3333, 0.5, 0.2537], ["H", 0.5, 0.8333, 0.2537], ["H", 0.6667, 0.6667, 0.2537], ["H", 0.6667, 0.1667, 0.2537], ["H", 0.8333, 0.5, 0.2537], ["H", 0.0, 0.8333, 0.2537], ["H", 1.0, 0.3333, 0.2537], ["N", 0.1203, 0.6262, 0.7843], ["O", 0.3006, 0.1865, 0.624], ["Si", 0.4579, 0.9047, 0.729], ["O", 0.0227, 0.0573, 0.8119], ["Si", 0.152, 0.9875, 0.9464], ["Si", 0.6591, 0.1563, 0.9438], ["O", 0.817, 0.1869, 0.9331], ["O", 0.3401, 0.2331, 0.7173], ["O", 0.9996, 0.5881, 0.7341], ["O", 0.8283, 0.1348, 0.631], ["Si", 0.1491, 0.5162, 0.6425], ["Si", 0.2483, 0.0757, 0.8832], ["N", 0.323, 0.0539, 0.6703], ["Si", 0.2015, 0.2682, 0.9445], ["Y", 0.9896, 0.1733, 0.6621], ["O", 0.1602, 0.9485, 0.8602], ["Si", 0.9812, 0.5007, 0.7641], ["Y", 0.3565, 0.6932, 0.8734], ["N", 0.8108, 0.0156, 0.7835], ["Si", 0.8087, 0.6104, 0.8995], ["O", 0.74, 0.8558, 0.7336], ["Y", 0.821, 0.7992, 0.6494], ["Si", 0.2554, 0.716, 0.6894], ["N", 0.2297, 0.2131, 0.8732], ["Y", 0.2382, 0.1122, 0.8184], ["Y", 0.0379, 0.1617, 0.7651], ["O", 0.536, 0.2892, 0.7566], ["N", 0.5717, 0.0024, 0.7037], ["O", 0.1678, 0.7099, 0.8752], ["Si", 0.9005, 0.1382, 0.9132], ["Si", 0.197, 0.0534, 0.6435], ["O", 0.1261, 0.3074, 0.9674], ["O", 0.3004, 0.5241, 0.7963], ["O", 0.1808, 0.16, 0.6711], ["O", 0.7012, 0.5094, 0.7244], ["O", 0.4143, 0.1269, 0.878], ["O", 0.9997, 0.0458, 0.7269], ["Y", 0.7638, 0.2173, 0.7926], ["Si", 0.8171, 0.1801, 0.8558], ["O", 0.5587, 0.0693, 0.813], ["O", 0.8909, 0.6664, 0.6268], ["O", 0.272, 0.6373, 0.6254], ["Si", 0.8502, 0.9725, 0.815], ["O", 0.9896, 0.498, 0.6319], ["Si", 0.8767, 0.9042, 0.7134], ["O", 0.598, 0.0302, 0.9662], ["O", 0.3684, 0.9736, 0.7426], ["O", 0.3245, 0.7997, 0.8227], ["N", 0.9015, 0.7606, 0.7066], ["O", 0.6694, 0.8379, 0.6302], ["N", 0.8056, 0.413, 0.7691], ["O", 0.5494, 0.0901, 0.9175], ["O", 0.5587, 0.8296, 0.8172], ["O", 0.5446, 0.892, 0.756], ["O", 0.7734, 0.808, 0.8242], ["Si", 0.8371, 0.8653, 0.9382], ["Si", 0.2417, 0.9738, 0.7596], ["Si", 0.0725, 0.7722, 0.8612], ["N", 0.9474, 0.2218, 0.8807], ["Y", 0.6456, 0.9869, 0.6587], ["O", 0.6925, 0.1804, 0.8736], ["Si", 0.7189, 0.1516, 0.7117], ["O", 0.5173, 0.5467, 0.9621], ["Si", 0.0359, 0.7397, 0.721], ["O", 0.3621, 0.8232, 0.6658], ["O", 0.8578, 0.3078, 0.8344], ["O", 0.8019, 0.0472, 0.8391], ["O", 0.2564, 0.1607, 0.9561], ["O", 0.0984, 0.8575, 0.7452], ["O", 0.7022, 0.2848, 0.718], ["Si", 0.4159, 0.57, 0.9413], ["O", 0.3279, 0.3985, 0.9287], ["O", 0.4904, 0.0069, 0.6302], ["Si", 0.1273, 0.2784, 0.8832], ["N", 0.6871, 0.4003, 0.6331], ["N", 0.6757, 0.5984, 0.6701], ["O", 0.8377, 0.9742, 0.9136], ["O", 0.0249, 0.0092, 0.6318], ["Si", 0.4905, 0.9217, 0.829], ["O", 0.78, 0.122, 0.7417], ["Si", 0.8529, 0.5192, 0.6438], ["N", 0.0232, 0.3682, 0.7763], ["Si", 0.404, 0.4625, 0.7935], ["O", 0.3309, 0.6281, 0.9591], ["N", 0.2508, 0.1284, 0.7678], ["O", 0.348, 0.7444, 0.7176], ["Y", 0.9887, 0.4866, 0.8672], ["N", 0.4851, 0.9253, 0.8654], ["O", 0.4569, 0.6374, 0.91], ["Si", 0.5305, 0.0725, 0.8834], ["O", 0.9791, 0.487, 0.9623], ["O", 0.0628, 0.7427, 0.8274], ["O", 0.7129, 0.8306, 0.9599], ["O", 0.3817, 0.406, 0.7608], ["O", 0.5106, 0.6317, 0.8522], ["O", 0.5598, 0.5944, 0.7996], ["Si", 0.7744, 0.5914, 0.6957], ["N", 0.1961, 0.8989, 0.6304], ["Si", 0.7125, 0.9571, 0.7543], ["Si", 0.6007, 0.7122, 0.8241], ["O", 0.1426, 0.7646, 0.6955], ["O", 0.6459, 0.5071, 0.8926], ["O", 0.466, 0.3386, 0.6716], ["O", 0.8569, 0.5058, 0.9163], ["Y", 0.4483, 0.457, 0.8821], ["O", 0.8112, 0.5954, 0.9642], ["O", 0.0798, 0.2102, 0.9185], ["O", 0.131, 0.3644, 0.6337], ["O", 0.2084, 0.4452, 0.8816], ["Si", 0.3382, 0.1999, 0.6843], ["N", 0.9928, 0.9591, 0.9567], ["O", 0.8408, 0.9459, 0.6819], ["O", 0.8711, 0.5358, 0.6779], ["O", 0.8314, 0.7435, 0.9186], ["N", 0.9138, 0.6583, 0.8717], ["O", 0.8247, 0.1829, 0.6857], ["Si", 0.8362, 0.4756, 0.9502], ["O", 0.3623, 0.3334, 0.8149], ["O", 0.4954, 0.4973, 0.6275], ["N", 0.6939, 0.3116, 0.9588], ["O", 0.1755, 0.5563, 0.6759], ["O", 0.2317, 0.9202, 0.7924], ["O", 0.1227, 0.5029, 0.8332], ["Si", 0.3816, 0.2659, 0.7502], ["Si", 0.3436, 0.944, 0.6493], ["Si", 0.1428, 0.495, 0.7997], ["O", 0.1843, 0.9994, 0.913], ["Si", 0.575, 0.4539, 0.6501], ["O", 0.2023, 0.893, 0.962], ["Si", 0.1832, 0.7647, 0.8057], ["Si", 0.6922, 0.381, 0.7428]]}, "definitions": "The barrier for holes is the channel's valence edge less the insulator's, and that for electrons is the insulator's conduction edge less the channel's. By our own rule, the glass's valence edge passes over one filled level for every 20 anions, which in oxides usually puts it 0.2 to 0.7 eV under the highest, and with nitrogen can put it further. Its conduction edge passes over up to as many empty levels that are spread over fewer than ten atoms.", "run_times": ["r²SCAN and HSE06 on the channel's crystal (4 atoms): 11 s on 16 vCPUs (Intel Xeon).", "melt, quench and vibrations of the glass with PET-MAD, 6 runs (109 atoms): 800 to 2,280 s each on 4 vCPUs (AMD EPYC, Intel Xeon).", "r²SCAN relaxation of the glass in the DFT code, 6 runs (109 atoms): 178 to 402 s each on 16 vCPUs (AMD EPYC).", "levels of the glass in the DFT code, once with HSE06 and twice with dielectric-dependent PBE0, 6 runs (109 atoms): 219 to 388 s each on 16 vCPUs (AMD EPYC, Intel Xeon).", "melt and quench of the insulator on the channel with PET-MAD, 10 runs (299 atoms): 759 to 1,941 s each on 16 vCPUs (AMD EPYC, Intel Xeon).", "r²SCAN relaxation of the stack in the DFT code, 10 runs (389 atoms): 534 to 835 s each on 16 vCPUs (AMD EPYC)."]}